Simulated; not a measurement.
{"formula": "AgAuF5", "space_group": "C2/c", "property": "band gap and magnetic moments under pressure", "method": {"name": "r²SCAN+rVV10, from cells of slightly less and more volume with the shape and atoms relaxed, at 0 K", "program": "dft", "known_error": "In our tests of r²SCAN on nine mostly stiff crystals without moments, the gap's dE/d ln V was on average 1.0 eV from the measured one and its dE/dP 7 meV per GPa, though a soft crystal's error per GPa can be many times that, and those tests say nothing of a magnet's slopes."}, "notes": ["The slopes leave out spin–orbit coupling, which can change them.", "The remaining notes are on the crystal's structure and ground state.", "Without a U, the gap in r²SCAN+rVV10 of a compound with moments on an open d shell can be several times too narrow.", "r²SCAN+rVV10 can choose the wrong magnetic order, or give one to a crystal that really has none."], "structure": {"cell": {"a": 6.434, "b": 7.357, "c": 7.851, "beta": 90.61}, "sites": [["Ag", "4a", 0, 0, 0], ["Au", "4e", 0, 0.4303, 0.25], ["F", "4e", 0, 0.9179, 0.25], ["F", "8f", 0.1362, 0.2423, 0.3814], ["F", "8f", 0.1432, 0.395, 0.8935]], "relaxed_in": "r²SCAN+rVV10", "starting_structure": "a calculated one from the Alexandria database"}, "values": {"gap_slope_with_pressure_meV_per_GPa": -94.6, "gap_slope_with_log_volume_eV": 2.33, "least_direct_gap_slope_with_log_volume_eV": 1.41, "log_moment_slope_with_log_volume": 1.58, "hydrostatic_bulk_modulus_GPa": 24.6}, "ground_state": {"method": "r²SCAN+rVV10", "program": "dft", "energy_above_hull_meV_per_atom": 37, "band_gap_eV": 0.75, "band_gap_with_spin_orbit_eV": 0.71, "magnetic_order": "antiferromagnetic"}, "notes_on_the_results": {"notes": ["With 2% less and more volume (steps of 0.02 in ln V), and the shape and atoms relaxed, in the same magnetic order, the pressure changes by +0.53 and −0.45 GPa, which is a bulk modulus of 24.6 GPa. Each 1% of volume changes a by 0.64%, b by 0.56% and c by −0.20%, and the angles too.", "The r²SCAN+rVV10 gap changes by −47 meV when squeezed and by +46 meV when stretched, so dE/d ln V is 2.33 eV and dE/dP is −94.6 meV per GPa.", "The least direct gap changes by −30 meV when squeezed and by +27 meV when stretched, so its dE/d ln V is 1.41 eV and its dE/dP is −57.4 meV per GPa.", "The integral of the spin density's size, which is 0.11 μB per atom, changes by −3.39% when squeezed and by +2.93% when stretched, so d ln m/d ln V is 1.58.", "The remaining notes are on the crystal's structure and ground state.", "Another structure of this formula, one built by analogy with a form of CuAuF₅, in space group P-1, lies 30 meV per atom below the crystal."]}, "run_times": {"this_property": ["r²SCAN+rVV10 relaxation in a fixed cell, 7 runs (28 atoms, 120 k-points, spin-polarised): from 44 s (1 step) to 2.3 min (6 steps) on 16 vCPUs, summing to 9.7 min.", "r²SCAN+rVV10 single point with band energies, 3 runs (28 atoms, 120 k-points, bands at 57 k-points, spin-polarised): 63 to 73 s each on 16 vCPUs (Intel Xeon), summing to 3.5 min.", "Together these used 3.5 vCPU-hours."]}}